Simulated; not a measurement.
{"formula": "CaVSbO6", "space_group": "P-31c", "property": "Seebeck coefficient against doping and temperature", "of": {"carriers": "holes"}, "method": {"name": "Boltzmann equation at a constant relaxation time, on r²SCAN's bands with spin–orbit coupling", "program": "The DFT code and BoltzTraP2 26.3.1", "known_error": "In our only tests with gaps over 1 eV in r²SCAN, on three oxides and TiCoSb, whose gaps reach 2.2 eV, it fell short of all 14 measured coefficients, typically by a third. Our checks add no k-points between the lines that a note describes, so a value can occasionally be off by several times what they show, above all where many bands cross near an edge, as in a supercell."}, "notes": ["Each mass is that of one parabolic band with as many holes and the same conductivity or Seebeck coefficient.", "The values without an axis are for grains of all orientations side by side.", "While one sign of carrier conducts, the coefficient depends on how the relaxation time changes with energy, and not on its length. The second set of values has scattering in proportion to the density of states, which in doped crystals missed measurements by more, nearly always falling short, and sometimes had the wrong sign.", "Doping only moves the Fermi level in the static crystal's bands, which is crude at 10²¹ per cm³. Phonon drag and polarons are left out, and whether the crystal can be so doped or so heated isn't calculated.", "The remaining notes are on the crystal's structure and ground state.", "In our tests on thirteen oxides of pentavalent V, the gap in r²SCAN was from 13% narrower than the measured one to 30% wider, and more often wider."], "caution": "Some of these results are doubtful; see the notes after them.", "values": {"net_doping_per_cm3": [1e+18, 1e+19, 1e+20, 1e+21], "seebeck_coefficient_microvolt_per_K": {"300 K": [806, 607, 409, 209], "600 K": [858, 660, 461, 263], "900 K": [891, 693, 494, 296]}, "seebeck_coefficient_with_scattering_by_density_of_states_microvolt_per_K": {"300 K": [800, 602, 404, 204], "600 K": [854, 655, 457, 258], "900 K": [888, 691, 493, 294]}, "seebeck_coefficient_by_axis_microvolt_per_K": {"a": {"300 K": [798, 600, 401, 200], "600 K": [851, 652, 454, 255], "900 K": [889, 691, 493, 295]}, "c": {"300 K": [817, 618, 420, 222], "600 K": [868, 669, 471, 272], "900 K": [893, 694, 496, 297]}}, "conductivity_over_relaxation_time_1e18_per_ohm_m_s": {"300 K": [0.0052, 0.052, 0.52, 4.9], "600 K": [0.0036, 0.036, 0.36, 3.5], "900 K": [0.0028, 0.028, 0.28, 2.7]}, "conductivity_over_relaxation_time_by_axis_1e18_per_ohm_m_s": {"a": {"300 K": [0.0047, 0.047, 0.47, 4.4], "600 K": [0.0031, 0.031, 0.3, 2.9], "900 K": [0.0023, 0.023, 0.23, 2.2]}, "c": {"300 K": [0.0062, 0.062, 0.62, 5.9], "600 K": [0.0047, 0.047, 0.47, 4.6], "900 K": [0.0038, 0.038, 0.38, 3.7]}}, "fermi_level_below_the_valence_band_top_eV": {"300 K": [-0.2, -0.14, -0.08, -0.01], "600 K": [-0.44, -0.32, -0.2, -0.07], "900 K": [-0.69, -0.51, -0.33, -0.15]}, "conductivity_mass_in_electron_masses": {"300 K": [5.4, 5.4, 5.4, 5.7], "600 K": [7.8, 7.8, 7.8, 8.2], "900 K": [10, 10, 10, 10]}, "seebeck_mass_in_electron_masses": {"300 K": [11, 11, 11, 10], "600 K": [8.4, 8.4, 8.4, 8.1], "900 K": [7.2, 7.2, 7.2, 7.1]}, "highest_power_factor_over_relaxation_time_1e10_W_per_m_K2_s": {"300 K": 21, "600 K": 24, "900 K": 24}, "doping_at_that_power_factor_per_cm3": {"300 K": 1e+21, "600 K": 1e+21, "900 K": 1e+21}, "seebeck_coefficient_at_that_power_factor_microvolt_per_K": {"300 K": 209, "600 K": 263, "900 K": 296}, "gap_of_these_bands_eV": 2.06}, "structure": {"cell": {"a": 5.121, "c": 9.995}, "sites": [["Ca", "2b", 0, 0, 0], ["V", "2c", "1/3", "2/3", 0.25], ["Sb", "2d", "2/3", "1/3", 0.25], ["O", "12i", 0.0143, 0.3825, 0.1435]], "relaxed_in": "r²SCAN", "starting_structure": "a calculated one from the Alexandria database"}, "ground_state": {"method": "r²SCAN", "program": "dft", "energy_above_hull_meV_per_atom": 87, "magnetic_order": "none"}, "notes_on_the_results": {"notes": ["The holes are so heavy that they may hop rather than move in bands, which the calculation assumes.", "The bands have a gap of 2.06 eV, against a gap of 2.06 eV without spin–orbit coupling.", "Within 0.3 eV of their top, the valence bands have maxima at a point near k = (0.2, 0.2, 0) (one valley), at Γ (one valley, shared by 2 bands, 0.06 eV lower), at A (one valley, 0.17 eV lower), at a point near k = (0.24, −0.12, 0.25) (6 valleys, 0.23 eV lower) and further off at other points. Here k is in the reciprocal axes of the conventional cell. Valleys with a barrier of under 15 meV between them count as one. Where two bands cross, the interpolation can make the crossing look like a valley.", "The sums count the calculated bands' states within 1.2 eV of the band edges, with BoltzTraP2's limit on the Fermi function's argument (fd._FD_XMAX) set to 60. For the second set, our script finds the mean squared velocity at each energy in bins of 0.005 meV, on up to eight randomly shifted k-meshes.", "BoltzTraP2 interpolated the bands from 321 k-points that symmetry leaves distinct, and misses further points near the edges by about 3 meV. The crystal's lattice planes lie up to 10.0 Å apart, so each k-point near a band edge was put on a line of 16 across the zone, at right angles to those planes. As a check, the sums were repeated with lines of half as many, and with a Fourier series that is smoother from one line to the next, each time with other random shifts. That changes the given tables of Seebeck coefficients and conductivities by 4% or less, with a coefficient's size taken as at least 86 μV/K and at most 500.", "The highest power factor is sought among the dopings of 10¹⁷ to 10²¹ per cm³ that give the coefficient the carriers' own sign, and leave the Fermi level within 0.5 eV of the gap. At 300, 600 and 900 K it is still rising at one of those limits."]}, "run_times": {"this_property": ["r²SCAN+SOC single point with band energies, 2 runs (18 atoms, 48 k-points): 24 s (bands at 35 k-points) and 50 s (bands at 91 k-points) on 16 vCPUs (Intel Xeon).", "r²SCAN+SOC single point with band energies (18 atoms, 48 k-points, bands at 241 k-points): 64 s on 16 vCPUs (Intel Xeon).", "BoltzTraP2, band interpolation and Boltzmann transport, 3 runs (18 atoms, 22 bands): from 20 s to 35 s (both of those: 321 irreducible k-points) on 4 vCPUs (AMD EPYC), summing to 80 s.", "BoltzTraP2, band interpolation and search for valleys (18 atoms, 22 bands, 86 irreducible k-points): 2 s on 4 vCPUs (AMD EPYC).", "Together these used 42 vCPU-minutes."]}}